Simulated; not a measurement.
{"formula": "PbS", "space_group": "Fm-3m", "property": "sound speeds, the Debye temperature, and rough estimates of the thermal conductivity", "method": {"name": "Christoffel's equation for sound, starting from the crystal as relaxed in OFR2", "program": "VASP 6.6.1", "run_in": "OFR2", "by_quantity": ["Debye temperature, longitudinal speed of sound, transverse speed of sound: OFR2, from the elastic constants"], "in_general": "The elastic constants, from strained cells in the ground state's own method, give the speeds and the Debye temperature. Cahill's model gives the conductivity of a glass, and Slack's formula a rough one for the crystal, with no scattering calculated and the anharmonicity guessed from Poisson's ratio. In our test on 51 measured crystals, with r²SCAN's elastic constants, Slack's was typically off by a factor of 2.6, either way. The ground state's own program gives the stresses. Our own scripts fit the elastic constants to them, and apply the published formulas."}, "values": {"longitudinal_sound_speed_of_a_polycrystal_in_km/s": 3.7, "shear_sound_speed_of_a_polycrystal_in_km/s": 2.07, "Debye_mean_of_the_sound_speeds_in_km/s": 2.22, "highest_sound_speed_in_any_direction_in_km/s": 4.42, "lowest_sound_speed_in_any_direction_in_km/s": 1.6, "acoustic_impedance_of_a_polycrystal_in_MRayl": 28.5, "Debye_temperature_from_the_elastic_constants_in_K": 223, "least_lattice_thermal_conductivity_at_300_K_by_Cahill's_model_in_W/(m_K)": 0.48, "lattice_thermal_conductivity_at_300_K_by_Slack's_formula_in_W/(m_K)": 10.0}, "structure": {"cell": {"a": 5.912}, "sites": [["Pb", "4a", 0, 0, 0], ["S", "4b", 0.5, 0.5, 0.5]], "relaxed_in": "OFR2", "starting_structure": "a measured one from the Crystallography Open Database"}, "notes_on_the_results": {"notes": ["Sound, from the elastic constants by VASP's OFR2: in a polycrystal 3.70 km/s lengthwise and 2.07 in shear, from a bulk modulus of 61.5 GPa, a shear modulus of 32.9 GPa and a density of 7.69 g/cm³. Its acoustic impedance is 28.5 MRayl.", "The three waves' speeds in km/s are 4.42, 1.60 and 1.60 along a. Over all directions they range from 1.60 to 4.42.", "Debye temperature: 223 K, from a mean speed of 2.22 km/s, which is over the single crystal's directions and weights the slowest waves most.", "Cahill's model gives 0.48 W/(m K) at 300 K for the conductivity that its lattice would have as a glass, which is roughly the least that it could have.", "Slack's formula gives 10 W/(m K) at 300 K, for 2 atoms in the primitive cell and a Grüneisen parameter of 1.61, which is only guessed from Poisson's ratio, 0.27. No scattering of phonons was calculated."]}, "run_times": {"this_calculation": ["The learned potential PET-OMat, finite-difference Hessian to precondition DFT's relaxation, 2 runs (2 atoms): 1 s each on 4 vCPUs (AMD EPYC).", "VASP, OFR2 relaxation in a fixed cell for the elastic constants, 2 runs (2 atoms, 1,024 k-points, 1 step): 53 s each on 16 vCPUs (AMD EPYC).", "Together these used 28 vCPU-minutes."]}}